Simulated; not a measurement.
{"formula": "Zr2TiZnN", "space_group": "P4/mmm", "property": "orbital make-up of the electronic states", "method": {"name": "r²SCAN, with Löwdin's projections of the states", "program": "our DFT code", "known_error": "In our tests on 61 crystals, our DFT code and VASP agreed within 0.05 eV on a centre and 1 point on a share nine times in ten, but another choice of orbitals often changes a share by 10 to 60% of itself, and typically moves a centre by 0.1 eV, or by 0.3 for an early metal's d and 0.7 for a metal's p."}, "notes": ["Our DFT code projects the states on free atoms' orbitals, made orthogonal by Löwdin's method, and our own script averages over energy, so counts and shares are approximate.", "A shell's centre is the mean energy of the middle 80% of its filled states, over all its element's atoms, and its marks are the means around their 10% and 90% points. Its count includes its share of the bonds, so a formally empty shell has one too.", "What a shell has below the lowest energy that is counted, as in the 2s bands of N, O and F, is left out, so its count can be short.", "In our tests against measurement (in arXiv:1505.05245 and arXiv:2007.11150), r²SCAN put the d states of Zn and Cd 1.6 to 3.2 eV too high.", "Energies are from the Fermi level, and states are counted down to −12 eV, or −17 for Zn 3d. A shell may have gaps between its marks, so its centre is a mean and needn't be a level. Weight in a distant band can pull a mark far out, and the centre too.", "Densities of states are of both spins, and are converged to about 5%, except beside narrow peaks and in dips. Those at the Fermi level are averaged over about 0.1 eV, so beside a steep edge they take in its tail.", "The rest of the states lies in shells that aren't named, such as most elements' outer s, or in no orbital, as between the atoms. Most metals' empty p shells aren't projected on, so their neighbours' counts and shares take in part of that weight.", "The remaining notes are on the crystal's structure and ground state.", "r²SCAN can give a metal moments that are too large, or that the real one lacks, and can choose the wrong order."], "caution": "The crystal's structure or ground state is in some doubt; see the notes after the results.", "structure": {"cell": {"a": 4.491, "c": 4.023}, "sites": [["Zr", "2e", 0, 0.5, 0.5], ["Ti", "1a", 0, 0, 0], ["Zn", "1c", 0.5, 0.5, 0], ["N", "1b", 0, 0, 0.5]], "relaxed_in": "r²SCAN", "starting_structure": "a calculated one from the Alexandria database"}, "values": {"filled_shells": {"Zr 4d": {"electrons_per_atom": 3.1, "centre_eV": -2.12, "lower_mark_eV": -5.6, "upper_mark_eV": -0.5}, "Ti 3d": {"electrons_per_atom": 2.8, "centre_eV": -1.85, "lower_mark_eV": -5.5, "upper_mark_eV": -0.4}, "Zn 3d": {"electrons_per_atom": 9.9, "centre_eV": -7.04, "lower_mark_eV": -7.1, "upper_mark_eV": -7.0}, "N 2p": {"electrons_per_atom": 4.1, "centre_eV": -5.23, "lower_mark_eV": -6.4, "upper_mark_eV": -3.9}}, "states_at_the_fermi_level_per_eV_per_atom": 0.41, "mean_states_per_eV_per_atom_in_ranges_from_the_fermi_level": {"−1.5 to 0 eV": 0.63, "−0.3 to 0 eV": 0.47, "0 to 0.3 eV": 0.45, "0 to 1.5 eV": 0.71}, "shares_at_the_fermi_level_percent": {"Zr 4d": 58, "Ti 3d": 31, "N 2p": 2, "Zn 3d": 1, "the rest": 9}, "states_at_the_fermi_level_per_eV_per_atom_of_its_element": {"Zr 4d": 0.59, "Ti 3d": 0.63, "Zn 3d": 0.017, "N 2p": 0.038}}, "ground_state": {"method": "r²SCAN", "program": "our DFT code", "energy_above_hull_meV_per_atom": 59, "magnetic_order": "ferromagnetic", "kind_of_order_is_decided_in_this_method": false}, "notes_on_the_results": {"notes": ["Within 1.5 eV of the Fermi level the density of states, per eV and atom and averaged over about 0.1 eV, is highest (0.97) at +0.70 eV. Within 1.5 eV of the Fermi level it is lowest (0.41) at the Fermi level.", "The remaining notes are on the crystal's structure and ground state.", "The magnetic order is undecided, since the lowest states are too close to rank with confidence."]}, "run_times": {"this_property": ["Our DFT code, r²SCAN single point with density of states (5 atoms, 576 k-points, 3,600-point k-mesh for the density of states, spin-polarised): 24 s on 16 vCPUs (AMD EPYC)."]}}